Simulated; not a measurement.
{"material": "amorphous Bi₁₀Te₉₀ oxide", "family": "optical oxide films and glasses", "design": {"base": "Te", "second": "Bi", "second_percent": 10, "third": null, "third_percent": 0, "fourth": null, "fourth_percent": 0}, "nominal_atomic_percent": {"Bi": 3.39, "O": 66.1, "Te": 30.51}, "method": "The learned potential PET-MAD-S 1.6 cooled 6 melts of about 100 atoms (starting temperature 2600 to 3100 K) at 57 to 69 K/ps, with its pressure corrected to DFT's, to 45% of their starting temperature, and then to 300 K in a few ps. r²SCAN+rVV10 then relaxed each glass's atoms and volume at 0 K. Springs kept the hot anions from pairing. So fast a quench leaves more disorder than a real glass has, and the composition may really crystallise or unmix. VASP then calculated the cells in r²SCAN+rVV10 at one k-point, without spin. A cell counts as relaxed if no force is over 0.15 eV/Å. A learned potential proposes how the ions follow a strain or a field, and directions in which it slides are pinned. That can leave one cell's modulus a fifth too high. The moduli are Voigt's averages, an upper bound. Neighbours are counted within 1.32 times the cation's usual distance to its three nearest anions, and their means are over the cations. The mean bond length averages each kind of bond's median. The formation energy is from the elements' crystals and molecules, whose runs had their own cutoff and k-meshes, with no correction. The electrons' responses are plain r²SCAN's. The spectrum is of independent electrons on a finer mesh, with the empty bands raised by HSE06's shift. Tauc's line is fitted where α is 30,000 to 200,000 per cm, and no gap is given where it ends well below the cells' lowest transitions. The index is at 633 nm, from ε∞ in a finite field, with that spectrum's dispersion.", "check_against_measurements": {"summary": "Against measurements on dense films and bulk glasses of oxides and oxynitrides, this method's mean error, and its root-mean-square error in a change, were: density 1% low and 5% (45 cases); Young's modulus 18% low and 21% (29 cases); index 1% high and 3% (34 cases); dielectric constant κ 3% low and 37% (76 cases); Tauc gap 13% low and 23% (31 cases, and 1 with no value). Over amorphous materials of all sorts, they were 1% high and 2% for 50 bond lengths, and 1% high and 13% for 53 coordination numbers. No formation energy or thermal conductivity was compared.", "properties": {"density": {"bar": "met", "least_change_taken_as_resolved": "12%"}, "Young's modulus": {"bar": "missed, with an error in a change of 21% (23% among films), against a bar of 11% and 64% for predicting no change", "least_change_taken_as_resolved": "26%"}, "refractive index": {"bar": "missed, with an error in a change of 4.1% among films, against a bar of 3.5% and 19% for predicting no change", "least_change_taken_as_resolved": "7%"}, "dielectric constant κ": {"bar": "missed, with an error in a change of 37% (45% among films), against a bar of 15% and 90% for predicting no change", "least_change_taken_as_resolved": "57%"}, "Tauc gap": {"bar": "missed, with an error in a change of 23%, against a bar of 9% and 39% for predicting no change", "least_change_taken_as_resolved": "26%"}, "mean bond length": {"bar": "missed, with an error in a change of 2.7% among films, against a bar of 2% and 22% for predicting no change", "least_change_taken_as_resolved": "4%"}, "mean coordination number": {"bar": "missed, with an error in a change of 13% (15% among films), against a bar of 10% and 69% for predicting no change", "least_change_taken_as_resolved": "17%"}}}, "density_g_per_cm3": {"mean": 5.874, "standard_error": 0.051, "cells": 6}, "youngs_modulus_gpa": {"mean": 47.379, "standard_error": 1.323, "cells": 6}, "refractive_index": {"mean": 2.219, "standard_error": 0.009, "cells": 4}, "static_dielectric_constant": {"mean": 23.461, "standard_error": 0.453, "cells": 4}, "tauc_gap_ev": {"mean": 3.481, "standard_error": 0.048, "cells": 4}, "mean_coordination": {"mean": 4.276, "standard_error": 0.048, "cells": 6}, "mean_bond_length_angstrom": {"mean": 2.033, "standard_error": 0.005, "cells": 6}, "formation_energy_ev_per_atom": {"mean": -1.116, "standard_error": 0.003, "cells": 6}, "reuss_lower_bound_on_youngs_modulus_gpa": 43.091, "neighbours": {"Bi": {"O": {"number": 6.4, "median_distance_angstrom": 2.397}}, "O": {"Bi": {"number": 0.323, "median_distance_angstrom": 2.397}, "Te": {"number": 1.869, "median_distance_angstrom": 1.969}}, "Te": {"O": {"number": 4.044, "median_distance_angstrom": 1.969}}}, "spectrum": {"note": "Near and below the gap it includes the defect states that so fast a quench leaves.", "photon_energy_ev": [2.5, 3.0, 3.5, 4.0, 4.5, 5.0, 5.5, 6.0, 6.5], "epsilon_2": [0.0, 0.0, 0.001, 0.611, 1.977, 3.454, 4.942, 5.768, 6.146]}, "notes_on_the_results": {"remarks": ["HSE06's highest filled and lowest empty levels at Γ, which may be a defect's, lie 3.64, 3.89, 3.71, 3.56 eV apart in the cells. It puts the six levels on each side of the gap 0.84 eV further apart, on average, than r²SCAN does.", "Tauc's line is fitted to the cells' mean r²SCAN spectrum of independent electrons, raised by that much, where α is 30,000 to 200,000 cm⁻¹. α first reaches 10,000 cm⁻¹ at 3.75 eV and 100,000 cm⁻¹ at 4.30 eV.", "The cells' own indices are 2.235, 2.192, 2.220, 2.228, and those cells' mean density is 5.915 g/cm³."]}, "run_times": ["melt and quench on the learned potential PET-MAD-S 1.6 (with VASP's single points, to correct its pressure), 6 runs (98 to 103 atoms): 9,676 to 9,956 s each on 4 vCPUs (AMD EPYC).", "r²SCAN+rVV10 relaxation in VASP, 6 runs (98 to 103 atoms): 822 to 3,404 s each on 16 vCPUs (AMD EPYC).", "r²SCAN response to a field in VASP, 4 runs (98 to 100 atoms): 1,854 to 2,362 s each on 16 vCPUs (AMD EPYC).", "r²SCAN response to a field in VASP (again, by damped steps, as the Born charges had missed their sum rule) (100 atoms): 1,324 s on 16 vCPUs (Intel Xeon).", "r²SCAN+rVV10 force constants in VASP, 4 runs (98 to 100 atoms): 715 to 1,127 s each on 16 vCPUs (AMD EPYC).", "r²SCAN+rVV10 elastic constants in VASP, 6 runs (98 to 103 atoms): 1,045 to 1,799 s each on 16 vCPUs (AMD EPYC, Intel Xeon).", "HSE06 levels in VASP, 4 runs (98 to 100 atoms): 269 to 386 s each on 16 vCPUs (AMD EPYC).", "r²SCAN optical spectrum in VASP, 4 runs (98 to 100 atoms): 501 to 1,006 s each on 16 vCPUs (AMD EPYC)."]}